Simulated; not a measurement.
{"formula": "CrVF5", "space_group": "C2/c", "property": "band gap and magnetic moments under pressure", "method": {"name": "r²SCAN+U (U = 1 eV on Cr and 1 eV on V), from cells of slightly less and more volume with the shape and atoms relaxed, at 0 K", "program": "dft", "known_error": "In our tests of r²SCAN on nine mostly stiff crystals without moments, the gap's dE/d ln V was on average 1.0 eV from the measured one and its dE/dP 7 meV per GPa, though a soft crystal's error per GPa can be many times that, and those tests say nothing of a magnet's slopes."}, "notes": ["The remaining notes are on the crystal's structure and ground state.", "In our tests on five chlorides and bromides, the gap in r²SCAN with a U was up to 1.5 eV too narrow. We have tested no fluoride, whose gap may be several eV too narrow.", "r²SCAN+U can choose the wrong magnetic order, or give one to a crystal that really has none."], "caution": "Some of these results are doubtful; see the notes after them.", "values": {"gap_slope_with_pressure_meV_per_GPa": null, "gap_slope_with_log_volume_eV": null, "least_direct_gap_slope_with_log_volume_eV": null, "log_moment_slope_with_log_volume": 0.04, "hydrostatic_bulk_modulus_GPa": 84.1}, "structure": {"cell": {"a": 8.603, "b": 6.305, "c": 7.544, "beta": 116.8}, "sites": [["Cr", "4e", 0, 0.4599, 0.25], ["V", "4a", 0, 0, 0], ["F", "4e", 0, 0.1135, 0.25], ["F", "8f", 0.0255, 0.2925, 0.9555], ["F", "8f", 0.2466, 0.0388, 0.6367]], "relaxed_in": "r²SCAN+U (U = 1 eV on Cr and 1 eV on V)", "starting_structure": "a calculated one from the Alexandria database"}, "ground_state": {"method": "r²SCAN+U", "program": "dft", "energy_above_hull_meV_per_atom": 68, "band_gap_eV": 0.65, "magnetic_order": "antiferromagnetic"}, "notes_on_the_results": {"notes": ["With 2% less and more volume (steps of 0.02 in ln V), and the shape and atoms relaxed, in the same magnetic order, the pressure changes by +1.72 and −1.64 GPa, which is a bulk modulus of 84.1 GPa. Each 1% of volume changes a by 0.26%, b by 0.34% and c by 0.40%, and the angles too.", "The r²SCAN+U gap changes by −32 meV when squeezed and by +44 meV when stretched. Those make no single slope. The squeezed side alone gives a dE/d ln V of 1.62 eV and the stretched side 2.20, and neither counts as a result.", "The least direct gap changes by −32 meV when squeezed and by +44 meV when stretched. Those make no single slope. The squeezed side alone gives a dE/d ln V of 1.61 eV and the stretched side 2.20, and neither counts as a result.", "The integral of the spin density's size, which is 0.86 μB per atom, changes by −0.08% when squeezed and by +0.09% when stretched, so d ln m/d ln V is 0.04.", "The remaining notes are on the crystal's structure and ground state.", "Another structure of this formula, one built by analogy in space group C2/c too but with its atoms arranged differently, lies 12 meV per atom below the crystal."]}, "run_times": {"this_property": ["r²SCAN+U relaxation in a fixed cell, 7 runs (28 atoms, 120 k-points, spin-polarised): from 33 s (2 steps) to 65 s (4 steps) on 16 vCPUs (AMD EPYC), summing to 5.5 min.", "r²SCAN+U single point with band energies, 3 runs (28 atoms, 120 k-points, spin-polarised): from 27 s (bands at 51 k-points) to 34 s (bands at 50 k-points) on 16 vCPUs (AMD EPYC), summing to 90 s.", "Together these used 1.9 vCPU-hours."]}}